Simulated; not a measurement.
{"material": "amorphous Zr₀.₉Ti₀.₁O₂ on GaN", "family": "amorphous insulators on GaN and silicon carbide", "design": {"channel": "GaN", "host": "Zr", "guest": "Ti", "share": 0.1, "nitrogen": 0}, "what": "one cell of amorphous Zr₀.₉Ti₀.₁O₂", "formula": "Ti3Zr30O66", "method": "Quenched from the melt with the learned potential PET-MAD, which also gave the vibrations, and relaxed with its cell in r²SCAN (our DFT code). The gap with vibrations is from one snapshot, so its difference from the gap at rest is noisy. A gap is at Γ. It passes over one filled level for every 20 anions, and up to as many empty ones that are spread over fewer than ten atoms. The optical permittivity is from r²SCAN in VASP.", "check_against_measurements": {"summary": "Barriers for holes were compared with 18 photoemission values from three groups, mostly of simple oxides on GaN. A change of insulator within one group's values was 0.63 eV off, against 1.03 eV for predicting no change, but among the metal oxides alone it was hardly better than predicting no change. Barriers for electrons failed the same check (1.6 eV off, no better than no change), and oxynitrides, the interface's own dipole and the other properties are unchecked.", "properties": {"barrier for holes": {"bar": "missed, with an error in a change of 0.63 eV, where 0.5 was allowed and predicting no change gives 1.03", "least_change_taken_as_resolved": "0.65 eV"}}, "failed": {"barrier for electrons": "an error in a change of 1.63 eV, against a bar of 0.50 and 1.60 for predicting no change"}}, "known_limit": "Against 12 measured cases on GaN and SiC, ten of this method's conduction edges were within about 0.8 eV, as often high as low. MgO's was about 3 eV too low, and that of an oxide of Al and Ti 1.5 eV too high. So a change in the barrier for electrons between insulators was no better than predicting none.", "caveats": ["By our own rule, a cell is partly crystallised if its cations' strongest Bragg peak is over half a perfect crystal's. Glassy ones have 0.15 to 0.4 of it, and some lie between.", "The hybrid's gaps of these glasses can miss those of real films by about 2 eV either way. Silica's is 9.9 eV against a measured 8.9 (Afanas'ev and Stesmans, 2000), and MgO's barriers on GaN are 2.3 eV for holes and 0.1 for electrons, against a measured 1.2 and 2.8 (Supardan and colleagues, 2019)."], "quench_ps": 13.8, "partly_crystallised": false, "density_g_cm3": 5.172, "optical_permittivity_zz": 4.568, "gap_ev": {"r2scan": 3.916, "hse06": 5.148, "dielectric_dependent_pbe0": 5.61, "dielectric_dependent_pbe0_with_vibrations": 5.341}, "cations": {"Ti": {"anions_around": 5.667, "median_bond_angstrom": 1.96}, "Zr": {"anions_around": 6.7, "median_bond_angstrom": 2.126}}, "largest_force_left_ev_angstrom": 0.023, "structure_from_learned_potential": {"lattice_angstrom": [[10.842, 0.0, 0.0], [0.0, 10.842, 0.0], [0.0, 0.0, 10.842]], "sites_fractional": [["O", 0.8977, 0.8007, 0.1546], ["Zr", 0.1912, 0.341, 0.3331], ["Zr", 0.171, 0.5917, 0.5122], ["Zr", 0.7274, 0.4749, 0.2984], ["O", 0.0574, 0.0019, 0.3787], ["O", 0.2377, 0.8267, 0.8292], ["O", 0.1309, 0.5654, 0.9031], ["Zr", 0.7296, 0.0607, 0.8715], ["Zr", 0.0622, 0.8117, 0.7263], ["Zr", 0.2018, 0.3997, 0.9968], ["O", 0.4489, 0.2777, 0.7028], ["O", 0.6173, 0.0598, 0.0133], ["Zr", 0.5144, 0.6237, 0.0576], ["Zr", 0.4691, 0.1813, 0.3634], ["O", 0.6451, 0.9792, 0.7243], ["O", 0.7577, 0.6811, 0.663], ["O", 0.2019, 0.7475, 0.6148], ["O", 0.1787, 0.2062, 0.9774], ["Zr", 0.4285, 0.4876, 0.783], ["O", 0.1072, 0.9635, 0.608], ["Zr", 0.2384, 0.7097, 0.9772], ["Ti", 0.9837, 0.1113, 0.2665], ["O", 0.9939, 0.7683, 0.9101], ["O", 0.4246, 0.6633, 0.7424], ["O", 0.8403, 0.4099, 0.6942], ["O", 0.6591, 0.2066, 0.7695], ["O", 0.5521, 0.8066, 0.5345], ["O", 0.3529, 0.6686, 0.4594], ["O", 0.8442, 0.5195, 0.9069], ["Zr", 0.696, 0.3773, 0.8372], ["O", 0.9047, 0.1059, 0.927], ["O", 0.1026, 0.7187, 0.3746], ["Zr", 0.9967, 0.4984, 0.7883], ["O", 0.6258, 0.7997, 0.1587], ["O", 0.0136, 0.3504, 0.9294], ["O", 0.0473, 0.4967, 0.1426], ["O", 0.0559, 0.4442, 0.4519], ["Zr", 0.4903, 0.9395, 0.1044], ["O", 0.2851, 0.375, 0.8342], ["O", 0.0919, 0.9906, 0.8634], ["O", 0.8109, 0.565, 0.1319], ["O", 0.3981, 0.975, 0.7043], ["Zr", 0.266, 0.1283, 0.1242], ["O", 0.0829, 0.0291, 0.1365], ["O", 0.6442, 0.6818, 0.9397], ["O", 0.2895, 0.4774, 0.6112], ["Zr", 0.2209, 0.0458, 0.4796], ["O", 0.1558, 0.7453, 0.1374], ["O", 0.8435, 0.6198, 0.3549], ["Ti", 0.5221, 0.1257, 0.6566], ["O", 0.2738, 0.3295, 0.1537], ["O", 0.5522, 0.4569, 0.926], ["Zr", 0.9491, 0.3121, 0.5404], ["O", 0.2157, 0.1406, 0.743], ["O", 0.6126, 0.0186, 0.2622], ["O", 0.4162, 0.7849, 0.011], ["O", 0.2703, 0.1468, 0.3173], ["O", 0.6096, 0.2841, 0.2993], ["O", 0.8945, 0.891, 0.6746], ["Zr", 0.7229, 0.5254, 0.5801], ["O", 0.3197, 0.8995, 0.4435], ["O", 0.7428, 0.2828, 0.996], ["O", 0.3322, 0.9362, 0.1996], ["O", 0.3858, 0.3484, 0.3911], ["O", 0.3543, 0.0271, 0.9717], ["Zr", 0.676, 0.1855, 0.1591], ["Zr", 0.4327, 0.5324, 0.349], ["Zr", 0.9747, 0.9429, 0.0066], ["Zr", 0.7483, 0.8933, 0.2612], ["O", 0.4036, 0.6753, 0.2231], ["Zr", 0.8097, 0.7046, 0.9887], ["O", 0.1435, 0.2345, 0.4996], ["O", 0.5907, 0.1278, 0.512], ["Zr", 0.9886, 0.6506, 0.2429], ["O", 0.835, 0.0542, 0.1862], ["Zr", 0.0496, 0.1842, 0.8271], ["O", 0.458, 0.147, 0.1643], ["Zr", 0.3877, 0.7925, 0.6153], ["O", 0.936, 0.1546, 0.6651], ["O", 0.8019, 0.4004, 0.4609], ["Zr", 0.2713, 0.2934, 0.644], ["O", 0.3456, 0.5526, 0.9927], ["O", 0.7963, 0.8941, 0.9503], ["O", 0.2393, 0.5206, 0.3331], ["O", 0.9018, 0.1667, 0.4219], ["O", 0.5647, 0.5109, 0.2024], ["O", 0.0748, 0.3478, 0.7009], ["Zr", 0.7098, 0.8458, 0.609], ["O", 0.7963, 0.9071, 0.4453], ["O", 0.5972, 0.4615, 0.6931], ["O", 0.0518, 0.2551, 0.2312], ["Zr", 0.9398, 0.0151, 0.5368], ["Zr", 0.8973, 0.4068, 0.0692], ["Ti", 0.278, 0.998, 0.8273], ["O", 0.3677, 0.1474, 0.5379], ["O", 0.0202, 0.6269, 0.6602], ["O", 0.6004, 0.5365, 0.4386], ["O", 0.8133, 0.3265, 0.2112], ["Zr", 0.2735, 0.7818, 0.297]]}, "structure_after_r2scan": {"lattice_angstrom": [[11.135, -0.064, -0.089], [-0.064, 10.543, -0.052], [-0.089, -0.052, 10.766]], "sites_fractional": [["O", 0.9152, 0.8002, 0.1468], ["Zr", 0.188, 0.3496, 0.3133], ["Zr", 0.1658, 0.5984, 0.5036], ["Zr", 0.7315, 0.4949, 0.308], ["O", 0.0432, 0.0014, 0.3729], ["O", 0.242, 0.8424, 0.8181], ["O", 0.1452, 0.5703, 0.8915], ["Zr", 0.7277, 0.0829, 0.8828], ["Zr", 0.0491, 0.8184, 0.7196], ["Zr", 0.2044, 0.3937, 0.9884], ["O", 0.4429, 0.2907, 0.6995], ["O", 0.6144, 0.0635, 0.0203], ["Zr", 0.5245, 0.6031, 0.0659], ["Zr", 0.4586, 0.1753, 0.3703], ["O", 0.641, 0.9917, 0.7384], ["O", 0.7515, 0.696, 0.6772], ["O", 0.1927, 0.7519, 0.6135], ["O", 0.1969, 0.1782, 0.9493], ["Zr", 0.4326, 0.4699, 0.8019], ["O", 0.088, 0.9591, 0.5934], ["Zr", 0.273, 0.7056, 0.9463], ["Ti", 0.9807, 0.1092, 0.2558], ["O", 0.975, 0.7591, 0.8994], ["O", 0.3886, 0.6554, 0.7723], ["O", 0.8323, 0.4239, 0.7125], ["O", 0.6507, 0.2246, 0.7816], ["O", 0.5371, 0.7992, 0.5768], ["O", 0.3514, 0.6781, 0.4658], ["O", 0.8645, 0.5142, 0.9373], ["Zr", 0.7012, 0.4021, 0.8673], ["O", 0.908, 0.1076, 0.9193], ["O", 0.1125, 0.7284, 0.3574], ["Zr", 0.9942, 0.5091, 0.7967], ["O", 0.6607, 0.762, 0.124], ["O", 0.025, 0.3428, 0.9279], ["O", 0.0841, 0.4844, 0.1263], ["O", 0.0528, 0.4585, 0.4203], ["Zr", 0.5004, 0.9326, 0.1059], ["O", 0.2761, 0.3719, 0.8199], ["O", 0.0835, 0.9846, 0.852], ["O", 0.8651, 0.5589, 0.1703], ["O", 0.3951, 0.9934, 0.7191], ["Zr", 0.2697, 0.1118, 0.1201], ["O", 0.0815, 0.0298, 0.1276], ["O", 0.6593, 0.6091, 0.9373], ["O", 0.2826, 0.48, 0.5831], ["Zr", 0.2062, 0.0518, 0.4798], ["O", 0.1821, 0.7371, 0.1147], ["O", 0.761, 0.6849, 0.3529], ["Ti", 0.5197, 0.1325, 0.6723], ["O", 0.2704, 0.3115, 0.1414], ["O", 0.5357, 0.4173, 0.9479], ["Zr", 0.9556, 0.3282, 0.5294], ["O", 0.1974, 0.1365, 0.7139], ["O", 0.6188, 0.9762, 0.2529], ["O", 0.4417, 0.7709, 0.0065], ["O", 0.2505, 0.1416, 0.3097], ["O", 0.6127, 0.2575, 0.3254], ["O", 0.8859, 0.9022, 0.6751], ["Zr", 0.7173, 0.5332, 0.6001], ["O", 0.3156, 0.9112, 0.448], ["O", 0.7576, 0.2734, 0.0008], ["O", 0.3399, 0.9283, 0.196], ["O", 0.38, 0.3481, 0.3734], ["O", 0.3624, 0.0159, 0.977], ["Zr", 0.6776, 0.1743, 0.1782], ["Zr", 0.4376, 0.5339, 0.3636], ["Zr", 0.9696, 0.9406, 0.9962], ["Zr", 0.7595, 0.8506, 0.2677], ["O", 0.4324, 0.6828, 0.2353], ["Zr", 0.8028, 0.7067, 0.9944], ["O", 0.138, 0.2499, 0.4849], ["O", 0.5736, 0.1133, 0.5238], ["Zr", 0.0416, 0.6564, 0.2011], ["O", 0.8366, 0.0509, 0.1889], ["Zr", 0.0427, 0.1841, 0.8117], ["O", 0.4605, 0.1342, 0.1794], ["Zr", 0.3721, 0.7981, 0.64], ["O", 0.9303, 0.1676, 0.6551], ["O", 0.8167, 0.4381, 0.467], ["Zr", 0.265, 0.3009, 0.6344], ["O", 0.3525, 0.5364, 0.998], ["O", 0.7904, 0.895, 0.9479], ["O", 0.2467, 0.5338, 0.3175], ["O", 0.9057, 0.1832, 0.4125], ["O", 0.5703, 0.4966, 0.2139], ["O", 0.0692, 0.3621, 0.6919], ["Zr", 0.6994, 0.8615, 0.6149], ["O", 0.7809, 0.9254, 0.4517], ["O", 0.597, 0.476, 0.7197], ["O", 0.033, 0.2678, 0.2102], ["Zr", 0.9267, 0.022, 0.5275], ["Zr", 0.9167, 0.3866, 0.092], ["Ti", 0.269, 0.0212, 0.8353], ["O", 0.354, 0.1561, 0.534], ["O", 0.0114, 0.6272, 0.6532], ["O", 0.5958, 0.5219, 0.4556], ["O", 0.7974, 0.3315, 0.2194], ["Zr", 0.292, 0.781, 0.302]]}, "run_times": ["r²SCAN and HSE06 on the channel's crystal in our DFT code (4 atoms): 11 s on 16 vCPUs (Intel Xeon).", "melt, quench and vibrations of the glass with PET-MAD, 6 runs (99 atoms): 1,673 to 2,534 s each on 4 vCPUs (AMD EPYC, Intel Xeon).", "r²SCAN relaxation of the glass in our DFT code, 6 runs (99 atoms): 88 to 442 s each on 16 vCPUs (AMD EPYC, Intel Xeon).", "levels of the glass in our DFT code, once with HSE06 and twice with dielectric-dependent PBE0, 6 runs (99 atoms): 208 to 513 s each on 16 vCPUs (AMD EPYC, Intel Xeon).", "melt and quench of the insulator on the channel with PET-MAD, 10 runs (282 atoms): 1,177 to 1,842 s each on 16 vCPUs (AMD EPYC).", "r²SCAN relaxation of the stack in our DFT code, 10 runs (372 atoms): 334 to 825 s each on 16 vCPUs (AMD EPYC, Intel Xeon)."]}